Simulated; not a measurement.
{"formula": "Ba2NbO3N", "space_group": "Cmcm", "property": "phonon spectrum", "method": {"name": "harmonic phonons by finite displacements in r²SCAN", "program": "Our DFT code for the forces and phonopy 4.13 for the interpolation, with our own scripts for the force constants and sums", "known_error": "In our tests of r²SCAN, 11 of 136 crystals with a measured structure had an imaginary mode, and in 7 crystals whose lowest mode was at 20i to 73i cm⁻¹, VASP's lay within 9 cm⁻¹ of it."}, "notes": ["The force constants are from frozen waves at 6 distinct wavevectors, on a superlattice that is at least 11 Å across.", "The LO–TO splitting is from Born charges and ε∞ found by perturbation theory in our DFT code with r²SCAN.", "The optical frequencies at Γ are without the shift of the longitudinal modes.", "The zone's boundary is listed only where a wave doubles the cell.", "The dispersion's lines are in the reciprocal axes of the conventional cell, and run from Γ up to the wave that doubles the primitive cell. A point with * is interpolated, which is least sure for the lowest branches, and can make a real mode imaginary. At ζ = 0 the longitudinal modes have their shift for that direction.", "A negative frequency is an imaginary one.", "Wavevectors q are in the reciprocal axes of the conventional cell."], "caution": "Some of these results are doubtful; see the notes after them.", "values": {"has_imaginary_modes": true, "most_imaginary_frequency_cm-1": -192, "most_imaginary_at": "q = (1, 0, 0)", "highest_frequency_cm-1": 918, "optical_frequencies_at_gamma_cm-1": [-190, 94, 95, 97, 100, 105, 107, 108, 111, 128, 134, 137, 145, 151, 164, 181, 185, 214, 221, 224, 225, 256, 256, 265, 311, 354, 356, 374, 403, 405, 418, 420, 432, 451, 462, 503, 517, 561, 893], "highest_longitudinal_frequency_at_gamma_cm-1": 918, "frequencies_at_zone_boundary_cm-1": {"q = (1, 0, 0)": [-192, 45, 46, 83, 85, 93, 100, 104, 106, 106, 111, 114, 127, 132, 140, 143, 143, 172, 177, 187, 201, 224, 233, 236, 249, 258, 261, 309, 354, 360, 397, 405, 418, 420, 423, 443, 470, 495, 517, 568, 605, 893], "q = (1/2, 1/2, 1/2)": [43, 43, 77, 77, 85, 85, 89, 89, 101, 101, 112, 112, 135, 135, 160, 160, 168, 168, 189, 189, 244, 244, 271, 271, 276, 276, 345, 345, 356, 356, 412, 412, 420, 420, 434, 434, 477, 477, 486, 486, 828, 828], "q = (1/2, 1/2, 0)": [56, 60, 78, 82, 91, 95, 98, 99, 105, 107, 125, 128, 156, 158, 161, 168, 182, 184, 200, 216, 218, 226, 249, 252, 252, 254, 292, 305, 360, 375, 388, 400, 418, 450, 452, 466, 475, 480, 505, 534, 654, 914], "q = (0, 0, 1/2)": [70, 70, 70, 70, 90, 90, 93, 93, 110, 110, 128, 128, 156, 156, 176, 176, 199, 199, 213, 213, 239, 239, 251, 251, 261, 261, 309, 309, 369, 369, 383, 383, 424, 424, 454, 454, 466, 466, 515, 515, 845, 845], "q = (1, 0, 1/2)": [72, 72, 86, 86, 96, 96, 100, 100, 109, 109, 121, 121, 158, 158, 178, 178, 181, 181, 200, 200, 247, 247, 248, 248, 261, 261, 295, 295, 372, 372, 396, 396, 431, 431, 478, 478, 481, 481, 485, 485, 837, 837]}, "dispersion_cm-1": {"(ζ, 0, 0)": {"ζ = 0": [-190, 0, 0, 0, 94, 95, 97, 100, 105, 107, 108, 111, 128, 134, 137, 145, 151, 180, 185, 195, 214, 221, 224, 225, 256, 256, 265, 311, 354, 356, 401, 405, 418, 420, 432, 451, 458, 503, 517, 561, 615, 893], "ζ = 1/2*": [-191, 30, 30, 64, 90, 91, 97, 99, 105, 109, 110, 113, 123, 133, 144, 146, 156, 160, 186, 186, 214, 224, 226, 229, 254, 255, 265, 310, 355, 356, 400, 405, 409, 420, 439, 450, 460, 498, 517, 564, 611, 893], "ζ = 1": [-192, 45, 46, 83, 85, 93, 100, 104, 106, 106, 111, 114, 127, 132, 140, 143, 143, 172, 177, 187, 201, 224, 233, 236, 249, 258, 261, 309, 354, 360, 397, 405, 418, 420, 423, 443, 470, 495, 517, 568, 605, 893]}, "(0, ζ, 0)": {"ζ = 0": [-190, 0, 0, 0, 94, 95, 97, 100, 107, 108, 111, 125, 134, 137, 144, 151, 164, 181, 185, 214, 221, 224, 225, 240, 256, 265, 311, 354, 356, 374, 395, 403, 405, 418, 420, 446, 462, 490, 517, 561, 602, 918], "ζ = 1/2*": [55, 58, 81, 86, 87, 90, 93, 102, 106, 109, 121, 131, 156, 157, 164, 171, 173, 194, 200, 211, 221, 229, 243, 248, 254, 259, 290, 312, 359, 384, 384, 388, 422, 452, 454, 460, 477, 478, 506, 534, 653, 914], "ζ = 1": [-192, 45, 46, 83, 85, 93, 100, 104, 106, 106, 111, 114, 127, 132, 140, 143, 143, 172, 177, 187, 201, 224, 233, 236, 249, 258, 261, 309, 354, 360, 397, 405, 418, 420, 423, 443, 470, 495, 517, 568, 605, 893]}, "(0, 0, ζ)": {"ζ = 0": [0, 0, 0, 94, 95, 97, 100, 105, 107, 108, 111, 121, 128, 137, 145, 151, 164, 181, 185, 214, 219, 221, 224, 256, 256, 265, 311, 354, 356, 361, 374, 403, 405, 418, 432, 438, 451, 462, 503, 561, 750, 893], "ζ = 1/4*": [38, 42, 74, 89, 90, 90, 100, 100, 104, 112, 113, 131, 146, 154, 162, 164, 171, 183, 201, 214, 232, 233, 234, 254, 255, 258, 318, 340, 344, 372, 389, 391, 398, 436, 437, 454, 455, 460, 506, 537, 791, 879], "ζ = 1/2": [70, 70, 70, 70, 90, 90, 93, 93, 110, 110, 128, 128, 156, 156, 176, 176, 199, 199, 213, 213, 239, 239, 251, 251, 261, 261, 309, 309, 369, 369, 383, 383, 424, 424, 454, 454, 466, 466, 515, 515, 845, 845]}}, "density_of_states": {"bin_width_cm-1": 50, "percent_of_modes": [1, 17, 13, 13, 11, 8, 5, 6, 9, 9, 3, 0, 0, 0, 0, 1, 1, 2, 1], "percent_imaginary": 0.6}, "mean_frequency_cm-1": null, "zero_point_energy_meV_per_atom": null, "vibrational_entropy_J_per_K_mol_atoms": null, "isochoric_heat_capacity_J_per_K_mol_atoms": null}, "structure": {"cell": {"a": 13.376, "b": 5.87, "c": 5.829}, "sites": [["Ba", "8g", 0.1449, 0.2356, 0.25], ["Nb", "4c", 0, 0.7291, 0.25], ["O", "4a", 0, 0, 0], ["O", "8g", 0.151, 0.7602, 0.25], ["N", "4b", 0, 0.5, 0]], "relaxed_in": "r²SCAN", "starting_structure": "a calculated one from the Open Quantum Materials Database"}, "ground_state": {"method": "r²SCAN", "program": "our DFT code", "energy_above_hull_meV_per_atom": 0, "magnetic_order": "none"}, "notes_on_the_results": {"notes": ["There are imaginary modes at 2 of the 6 wavevectors that were calculated. The lowest calculated mode is 192i cm⁻¹ at the zone-boundary point q = (1, 0, 0). It has 41% of its kinetic energy on Nb, 40% on O and 19% on N, and moves the atoms mostly along c. O moves furthest. So the crystal would distort at 0 K, unless zero-point motion prevents it. Heat can make such a structure stable, which harmonic phonons can't show.", "The sums over the modes don't count as values, since they need every mode to be real. With every imaginary mode, which is 0.6% of all, taken as a real one of the same size, the sums over the zone give a mean frequency of 272 cm⁻¹, a zero-point energy of 50.6 meV per atom, and at 298 K an entropy of 26.3 and a heat capacity of 21.0 J/(K·mol of atoms). The lowest gap in the spectrum runs from 568 to 602 cm⁻¹.", "The remaining notes are on the crystal's structure and ground state.", "At its size, the gap in r²SCAN is typically 20 to 40% too narrow, by our tests, and can be under half the real one."]}, "run_times": {"this_property": ["Our DFT code, r²SCAN single point (14 atoms, 256 k-points): 27 s on 4 vCPUs (AMD EPYC).", "Our DFT code, r²SCAN single point, 63 runs: from 16 s (14 atoms, 256 k-points) to 79 s (28 atoms, 128 k-points) on 16 vCPUs, summing to 35 min.", "Our DFT code, r²SCAN DFPT permittivity and Born charges with their ground state (14 atoms, 120 k-points, 675-point k-mesh for the density and further k-points of its own for the field's response): 2.5 min on 16 vCPUs (AMD EPYC).", "phonopy, phonon spectrum and thermal properties from given force constants (14 atoms): 4 s on 4 vCPUs (AMD EPYC).", "phonopy, phonon density of states from given force constants (14 atoms): 3 s on 4 vCPUs (AMD EPYC).", "phonopy, phonon dispersion from given force constants (14 atoms): 2 s on 4 vCPUs (AMD EPYC).", "Together these used 10 vCPU-hours."]}}